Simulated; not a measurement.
{"formula": "Cu2P8Se3Br2", "space_group": "Pbcm", "property": "refractive index and optical absorption", "method": {"name": "r²SCAN+rVV10 by independent particles, moved to HSE06's gap, without excitons, local fields, phonons or spin–orbit coupling", "program": "dft", "known_error": "In our tests on 54 crystals with direct gaps over 1.2 eV, it missed the refractive index measured below the gap by 3% on average, while Abbe numbers were about a quarter too high, and absorption near the edge was often only half the measured."}, "notes": ["Local fields would lower the index and the absorption most for light polarised perpendicular to its layers. In our tests on four layered semiconductors, that index less the one within the layers was 0.2 to 0.6 too high, so a large birefringence may be half the real one, and a small one many times too small or of the wrong sign.", "The onsets share the error of HSE06's gap. In our tests on 80 compounds of Cu or Ag, HSE06 missed the measured gap by 0.35 eV on average, and was usually too narrow.", "The remaining notes are on the crystal's structure and ground state.", "r²SCAN+rVV10 puts Cu's and Ag's filled d levels too high, so such a compound's gap is typically 0.6 to 1.1 eV too narrow, and can close."], "structure": {"cell": {"a": 8.744, "b": 11.975, "c": 13.778}, "sites": [["Cu", "4d", 0.0107, 0.1271, 0.25], ["Cu", "4d", 0.2049, 0.4247, 0.25], ["P", "8e", 0.0858, 0.1944, 0.1088], ["P", "8e", 0.1999, 0.0639, 0.0226], ["P", "8e", 0.2526, 0.1615, 0.6118], ["P", "8e", 0.477, 0.2423, 0.58], ["Se", "4c", 0.9074, 0.25, 0], ["Se", "8e", 0.4199, 0.0765, 0.1112], ["Br", "4d", 0.0838, 0.9267, 0.25], ["Br", "4d", 0.2684, 0.6227, 0.25]], "relaxed_in": "r²SCAN+rVV10", "starting_structure": "a measured one from the Crystallography Open Database"}, "values": {"refractive_index_at_long_wavelengths": 2.6, "electronic_permittivity": 6.73, "refractive_index_at_589_nm": 2.82, "refractive_index_at_589_nm_by_polarisation": {"along a": 2.82, "along b": 2.74, "along c": 2.91}, "birefringence_at_long_wavelengths": 0.108, "birefringence_at_589_nm": 0.169, "abbe_number": null, "onset_of_direct_absorption_at_1_per_μm_eV": 2.48, "onset_above_band_gap_eV": 0.28, "onset_of_direct_absorption_at_10_per_μm_eV": 3.15, "direct_absorption_at_589_nm_per_μm": 0, "efficiency_of_an_ideal_solar_cell_0.5_μm_thick_by_direct_absorption_percent": 12.3}, "ground_state": {"method": "r²SCAN+rVV10", "program": "dft", "energy_above_hull_meV_per_atom": 0, "magnetic_order": "none"}, "notes_on_the_results": {"notes": ["Every transition is moved up by 0.78 eV, which makes the least direct gap 2.28 eV, as in HSE06. The band gap in HSE06 is 2.20 eV, and without phonons nothing is absorbed between the two.", "The transition across r²SCAN+rVV10's least direct gap, at Γ, is weak: its Kane energy 2|p|²/m is 0.02 eV, as a mean over polarisations (0.00 along a, 0.00 along b and 0.05 along c). The first transition at that point whose mean Kane energy is 1 eV or more lies 1.31 eV higher.", "Some polarisation reaches 1 per μm at 2.41 eV, and at 2.53 eV all of them do, a spread of 0.12 eV. By axis, it is first reached at 2.41 eV along a, 2.53 eV along b and 2.50 eV along c.", "Up to 9 eV, the mean ε₂, smoothed by 0.1 eV, has peaks of 9.4 at 5.2 eV and 7.6 at 8.5 eV.", "The mean index rises by 0.2716 from 656 to 486 nm, for an Abbe number of 6.7, which doesn't count, since the crystal absorbs at or near those wavelengths.", "Sunlight (AM1.5G) offers 10.6 mA/cm² above the band gap of 2.20 eV, of which a film 500 nm thick on a mirror, with no reflection at its front, absorbs 7.1 by direct transitions. With only the radiative loss of a perfect absorber with that gap, a film's efficiency would be 12.3%."]}, "run_times": {"this_property": ["HSE06 single point with band energies (60 atoms, 4 k-points, bands at 6 k-points): 2.1 min on 32 vCPUs (Intel Xeon).", "r²SCAN+rVV10 single point with independent-particle optics (60 atoms, 12 k-points, 6-point k-mesh for the optics, 543 bands, k·p interpolation between the k-points): 94 s on 16 vCPUs (AMD EPYC).", "r²SCAN+rVV10 single point with independent-particle optics (60 atoms, 12 k-points, 1 k-point for the optics, 87 empty bands): 49 s on 16 vCPUs (AMD EPYC).", "Together these used 1.7 vCPU-hours."]}}